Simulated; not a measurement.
{"formula": "C9H16BNS", "space_group": "Cc", "property": "orbital make-up of the electronic states", "method": {"name": "r²SCAN+rVV10, with Löwdin's projections of the states", "program": "our DFT code", "known_error": "In our tests on 61 crystals, our DFT code and VASP agreed within 0.05 eV on a centre and 1 point on a share nine times in ten, but another choice of orbitals often changes a share by 10 to 60% of itself, and typically moves a centre by 0.1 eV, or by 0.3 for an early metal's d and 0.7 for a metal's p."}, "notes": ["Our DFT code projects the states on free atoms' orbitals, made orthogonal by Löwdin's method, and our own script averages over energy, so counts and shares are approximate.", "A shell's centre is the mean energy of the middle 80% of its filled states, over all its element's atoms, and its marks are the means around their 10% and 90% points. Its count includes its share of the bonds, so a formally empty shell has one too.", "What a shell has below the lowest energy that is counted, as in the 2s bands of N, O and F, is left out, so its count can be short.", "Energies are from the valence-band top, and states are counted down to −12 eV. A shell may have gaps between its marks, so its centre is a mean and needn't be a level. Weight in a distant band can pull a mark far out, and the centre too.", "The shares of the highest filled and the lowest empty state are means over any states that are degenerate with them. Those within 0.3 eV can differ, since a flatter band nearby can outweigh that state.", "The rest of the states lies in shells that aren't named, such as most elements' outer s, or in no orbital, as between the atoms.", "The remaining notes are on the crystal's structure and ground state.", "In a crystal of molecules, the gap in r²SCAN+rVV10 was typically 35 to 45% narrower than by G₀W₀ in our tests."], "structure": {"cell": {"a": 5.863, "b": 26.057, "c": 7.153, "beta": 112.7}, "sites": [["C", "4a", 0, 0.0164, 0], ["C", "4a", 0.0288, 0.0976, 0.846], ["C", "4a", 0.0537, 0.3303, 0.6455], ["C", "4a", 0.141, 0.0556, 0.9672], ["C", "4a", 0.1302, 0.4388, 0.2903], ["C", "4a", 0.2433, 0.4806, 0.4104], ["C", "4a", 0.2709, 0.399, 0.2567], ["C", "4a", 0.4149, 0.3813, 0.8284], ["C", "4a", 0.4599, 0.2937, 0.7352], ["H", "4a", 0.021, 0.1957, 0.6334], ["H", "4a", 0.0616, 0.3438, 0.5037], ["H", "4a", 0.0874, 0.016, 0.5954], ["H", "4a", 0.1038, 0.12, 0.4406], ["H", "4a", 0.1399, 0.1281, 0.8213], ["H", "4a", 0.1488, 0.2063, 0.3476], ["H", "4a", 0.1306, 0.4893, 0.9353], ["H", "4a", 0.2051, 0.2658, 0.9759], ["H", "4a", 0.3414, 0.0537, 0.0369], ["H", "4a", 0.3032, 0.4068, 0.8791], ["H", "4a", 0.383, 0.2552, 0.7201], ["H", "4a", 0.414, 0.3946, 0.6837], ["H", "4a", 0.4562, 0.3069, 0.589], ["H", "4a", 0.4419, 0.144, 0.1952], ["H", "4a", 0.4302, 0.0636, 0.7209], ["H", "4a", 0.4766, 0.2082, 0.1254], ["B", "4a", 0.3083, 0.3069, 0.016], ["N", "4a", 0.3079, 0.3289, 0.8041], ["S", "4a", 0.1051, 0.3462, 0.1145]], "relaxed_in": "r²SCAN+rVV10", "starting_structure": "a measured one from the Crystallography Open Database"}, "values": {"filled_shells": {"C 2p": {"electrons_per_atom": 3.0, "centre_eV": -5.15, "lower_mark_eV": -9.0, "upper_mark_eV": -1.8}, "H 1s": {"electrons_per_atom": 0.7, "centre_eV": -5.46, "lower_mark_eV": -9.6, "upper_mark_eV": -2.8}, "B 2p": {"electrons_per_atom": 2.2, "centre_eV": -3.19, "lower_mark_eV": -6.8, "upper_mark_eV": -1.7}, "N 2p": {"electrons_per_atom": 2.9, "centre_eV": -6.17, "lower_mark_eV": -9.3, "upper_mark_eV": -3.1}, "S 3p": {"electrons_per_atom": 4.2, "centre_eV": -2.22, "lower_mark_eV": -6.4, "upper_mark_eV": -0.1}}, "shares_within_0.3_eV_of_the_valence_band_top_percent": {"S 3p": 58, "C 2p": 35, "H 1s": 2, "N 2p": 2, "the rest": 2}, "shares_within_0.3_eV_of_the_conduction_band_bottom_percent": {"C 2p": 85, "H 1s": 2, "S 3p": 1, "B 2p": 1, "the rest": 10}, "shares_of_the_highest_filled_state_percent": {"S 3p": 55, "C 2p": 39, "H 1s": 2, "N 2p": 1, "the rest": 2}, "shares_of_the_lowest_empty_state_percent": {"C 2p": 83, "H 1s": 3, "S 3p": 1, "the rest": 12}}, "ground_state": {"method": "r²SCAN+rVV10", "program": "our DFT code", "energy_above_hull_meV_per_atom": 165, "magnetic_order": "none"}, "run_times": {"this_property": ["Our DFT code, r²SCAN+rVV10 single point with density of states (56 atoms, 100 k-points, 1,089-point k-mesh for the density of states): 5.8 min on 16 vCPUs (AMD EPYC)."]}}